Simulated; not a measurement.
{"formula": "CaZrS3", "space_group": "Pnma", "property": "point defect", "of": {"defect": "Eu on Ca's site"}, "method": {"name": "r²SCAN supercell at one k-point, searched from several starting structures in PBEsol, corrected for its size, and set against HSE06's band edges", "program": "VASP 6.6.1, with our DFT code for the band edges and the permittivity, and pydefect 0.10.1 for the correction", "known_error": "Levels of a 4f shell weren't checked against measurement, but in r²SCAN Eu's lay 1.1 and 2.9 eV nearer the valence band, in two crystals, than an empirical model of spectra puts them; formation energies were 0.5 eV off for Schottky and Frenkel pairs, nearly all in halides, and a like calculation of neutral oxygen vacancies was 0.8 eV off."}, "notes": ["Charges from +3 to −1 were calculated, in a supercell of 60 atoms whose images lie 9.6 Å apart. There, at one mean-value k-point, away from Γ, VASP relaxed 17 defect structures with PBEsol, and then, with r²SCAN, the best at each charge that the defect held. A relaxation stops, often at its first step in the second functional, once it is predicted to gain under 4 meV more in the first or 8 meV in the second, and that gain is counted. One that runs out of steps may have up to 50 meV left. The size correction (after Kumagai and Oba) uses a static permittivity of 45 to 46 by axis.", "Where Eu has a partly filled d or f shell, its levels are less sure, since r²SCAN misplaces such a shell. Spin–orbit coupling is left out, though it is strong in the f shell of Eu.", "Each charge's spin was set by Hund's rule. Only the nearest neighbours are listed, so longer bonds may be left out.", "The remaining notes are on the crystal's structure and ground state.", "The gap in r²SCAN is typically 20 to 30% too narrow, by our tests."], "caution": "Some of these results are doubtful; see the notes after them.", "values": {"host_band_gap_eV": 2.03, "stable_charges": [1, 0], "transition_levels": [{"charges": "+1/0", "above_valence_band_eV": 0.82, "below_conduction_band_eV": 1.21}], "formation_energy_with_fermi_level_at_valence_band_top_eV": {"+1": -1.02, "0": -0.2}, "formation_energy_with_fermi_level_in_mid_gap_eV": -0.2, "growth_for_these_energies": {"favours_the_defect": "most", "chemical_potentials_from_elements_at_0_K_eV": {"Eu": -3.79, "Ca": -3.64}, "in_equilibrium_with": ["the phases into which the crystal would decompose, in its place", "solid ZrS₂ from the Materials Project", "solid Ca₆ZrS₈ from our own calculations", "solid EuZrS₃ from the Materials Project"]}, "unpaired_electrons": {"+1": 6, "0": 7}, "capture_of_a_carrier": {"charge_before": 1, "captures": "electron", "zero_phonon_line_eV": 1.21, "relaxation_energy_eV": 0.24, "mean_phonon_energy_meV": 33, "huang_rhys_factor": 7.3, "classical_barrier_to_nonradiative_capture_eV": 0.98, "emission_peak_if_radiative_eV": 0.97, "emission_width_at_300_K_eV": 0.28}}, "structure": {"cell": {"a": 7.056, "b": 9.623, "c": 6.556}, "sites": [["Ca", "4c", 0.0921, 0.25, 0.4671], ["Zr", "4a", 0, 0, 0], ["S", "4c", 0.4648, 0.25, 0.6253], ["S", "8d", 0.1904, 0.5635, 0.683]], "relaxed_in": "r²SCAN", "starting_structure": "a calculated one from the Materials Project"}, "ground_state": {"method": "r²SCAN", "program": "our DFT code", "energy_above_hull_meV_per_atom": 29, "magnetic_order": "none"}, "notes_on_the_results": {"notes": ["Its formation energy is below zero at every Fermi level, so either the crystal takes up this defect in bulk, or a competing phase that would limit it isn't listed.", "Aligned by the mean electrostatic potential, HSE06's valence-band top lies 0.33 eV below r²SCAN's, and its conduction-band bottom 0.15 eV above r²SCAN's, whose gap is 1.55 eV with the supercell's settings. Unless it is said below, a deep level stays put while those edges move, so its depth changes by that edge's shift.", "At a charge of +1, with six unpaired electrons and 94% of the atoms' spin on one Eu, it has 8 S at 2.82 to 3.31 Å, where Ca had 8 S at 2.82 to 3.40 Å. At a charge of 0, with seven unpaired electrons and 97% of the atoms' spin on one Eu, it has 8 S at 2.87 to 3.35 Å, where Ca had 8 S at 2.82 to 3.40 Å.", "These energies put the crystal 29 meV per atom above its competing phases of other formulas, which is within the functional's error, so it is taken as level with them, which narrows the chemical potentials' range or fixes them.", "At a charge of +1 the defect can capture an electron from the conduction-band bottom, which frees 1.21 eV. The atoms then move, by 1.1 amu^½ Å in mass-weighted distance, and give 0.24 eV to phonons, so the emission peaks at 0.97 eV. Of that relaxation, 0.15 eV is the correction for the cell's size, mostly for the ions' polarisation beyond it. The motion and its forces are only those within the cell. By the forces that set off that motion, the phonons' mean energy is 33 meV, and so the Huang–Rhys factor is 7.3. That makes the band 0.21 eV wide at half its height in the cold, and 0.28 eV at 300 K. The two states' parabolas cross 0.98 eV up, which is the classical barrier to capture without light. Any error in HSE06's gap passes into these energies. Stiff modes rule the phonons' mean energy, so the Huang–Rhys factor is a lower bound. This isn't the light of a transition within Eu's own d or f shells, which wasn't calculated. In our tests in GaN, this method's emission peaks were 0.15 to 0.9 eV too low.", "With the Fermi level less than 1.02 eV above the valence-band top its energy is below zero, so it would form until it had pushed the Fermi level back."]}, "run_times": {"this_property": ["Our DFT code, r²SCAN single point (20 atoms, 24 k-points): 12 s on 4 vCPUs (AMD EPYC).", "Our DFT code, HSE06 single point with band energies (20 atoms, 24 k-points, bands at 5 k-points): 3.0 min on 16 vCPUs (AMD EPYC).", "Our DFT code, r²SCAN single point with band energies (20 atoms, 54 k-points, bands at 4 k-points): 20 s on 4 vCPUs (AMD EPYC).", "Our DFT code, r²SCAN DFPT Γ-point phonons, permittivity and Born charges with their ground state (20 atoms, 36 k-points, 210-point k-mesh for the density and further k-points of its own for the field's response): 2.6 min on 16 vCPUs (AMD EPYC).", "pydefect, finite-size charge corrections, 18 runs: 2 s each on 4 vCPUs, summing to 36 s.", "Its runs, timed or not, include those on the perfect crystal, and any on an element, but not those behind its hull of competing phases."]}}